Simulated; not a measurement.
{"series": "Capture at the levels of Y_Ge in quartz-type GeO₂", "what_changes": "the charge", "about": "These values are gathered from the members' own records, and the series may have further members that aren't given here. A pair of members is compared in the methods that have both. The methods disagree on it if two put it in opposite orders, each by more than any stated margin, and it's otherwise too close to tell if one is within that margin. Signs are counted likewise. A percentage is null where the mean size is within the margin. Agreement between methods doesn't show that they're right.", "quantities": [{"quantity": "the level above the valence band, in eV", "methods_and_checks": ["DFT, in supercells of 120 to 224 sites, with the screened hybrid HSE06, r²SCAN with 1/ε∞ of exact exchange (DD-r²SCAN), the middle-range hybrid HISS and plain r²SCAN. Each has its own band edges and its own curves, along the line between the two charges' minima. A small v is a vacancy. HSE06's levels passed their lab check, missing 55 measured ones, mostly in Si, Ge and GaN, by 0.13 eV on average (10% of the gap), while HISS's and r²SCAN's failed it. HSE06's differences within a host missed by 0.14 eV, nearly their own mean size, its only three in oxides were about 0.4 eV too shallow, and no gate oxide or silicon nitride was checked."], "members": [{"member": "(+2/+1)", "note": "Its own record has further notes. In Y_Ge(+2), Y has left its site. In Y_Ge(+1), Y has left its site. It's outside the gap in r²SCAN. The search for starts, in HSE06 or r²SCAN, met a state well under its own lowest Y_Ge(+2), at this charge or another, in which the host had rearranged further or another defect had formed. That state wasn't taken as a start. The search for starts, in HSE06 or r²SCAN, met a state well under its own lowest Y_Ge(+1), at this charge or another, in which the host had rearranged further or another defect had formed. That state wasn't taken as a start.", "HSE06": 0.55, "DD-r²SCAN": 1.84, "HISS": 1.22}, {"member": "(+1/0)", "note": "Its own record has further notes. In Y_Ge(+1), Y has left its site. The search for starts, in HSE06 or r²SCAN, met a state well under its own lowest Y_Ge(+1), at this charge or another, in which the host had rearranged further or another defect had formed. That state wasn't taken as a start. The search for starts, in HSE06 or r²SCAN, met a state well under its own lowest Y_Ge(0), at this charge or another, in which the host had rearranged further or another defect had formed. That state wasn't taken as a start.", "HSE06": 1.14, "DD-r²SCAN": 2.51, "HISS": 1.87}, {"member": "(0/-1)", "note": "Its own record has further notes. The search for starts, in HSE06 or r²SCAN, met a state well under its own lowest Y_Ge(0), at this charge or another, in which the host had rearranged further or another defect had formed. That state wasn't taken as a start.", "HSE06": 1.78, "DD-r²SCAN": 3.15, "HISS": 2.51, "r²SCAN": 0.98}], "agreement": {"margin": 0.03, "all methods": {"on_each_member's_sign": {"agree": 3, "disagree": 0}, "on_each_pair's_order": {"agree": 3, "disagree": 0}}, "DD-r²SCAN against HSE06": {"on_each_member's_sign": {"agree": 3, "disagree": 0}, "on_each_pair's_order": {"agree": 3, "disagree": 0}, "mean_difference": 1.34, "mean_absolute_difference_as_percent_of_the_mean_size": 116.1, "mean_absolute_difference_in_changes_between_members_as_percent_of_their_mean_size": 6.5}, "HISS against HSE06": {"on_each_member's_sign": {"agree": 3, "disagree": 0}, "on_each_pair's_order": {"agree": 3, "disagree": 0}, "mean_difference": 0.71, "mean_absolute_difference_as_percent_of_the_mean_size": 61.4, "mean_absolute_difference_in_changes_between_members_as_percent_of_their_mean_size": 4.9}}}, {"quantity": "the mean of the two charges' relaxation energies, in eV", "methods_and_checks": ["DFT, in supercells of 120 to 224 sites, with the screened hybrid HSE06, r²SCAN with 1/ε∞ of exact exchange (DD-r²SCAN), the middle-range hybrid HISS and plain r²SCAN. Each has its own band edges and its own curves, along the line between the two charges' minima. A small v is a vacancy. These missed their lab check: 20 in HSE06, mostly in GaN, were too large by 0.17 eV on average (53% of their mean), as an offset and not a factor, though changes within a host were good to 28%."], "members": [{"member": "(+2/+1)", "note": "Its own record has further notes. In Y_Ge(+2), Y has left its site. In Y_Ge(+1), Y has left its site."}, {"member": "(+1/0)", "note": "Its own record has further notes. In Y_Ge(+1), Y has left its site.", "HSE06": 1.42, "DD-r²SCAN": 1.78, "HISS": 1.77}, {"member": "(0/-1)", "note": "Its own record has further notes.", "HSE06": 1.51, "DD-r²SCAN": 1.84, "HISS": 1.83, "r²SCAN": 1.02}], "agreement": {"margin": 0.03, "all methods": {"on_each_member's_sign": {"agree": 2, "disagree": 0}, "on_each_pair's_order": {"disagree": 0}}, "DD-r²SCAN against HSE06": {"on_each_member's_sign": {"agree": 2, "disagree": 0}, "on_each_pair's_order": {"disagree": 0}, "mean_difference": 0.345, "mean_absolute_difference_as_percent_of_the_mean_size": 23.5, "mean_absolute_difference_in_changes_between_members_as_percent_of_their_mean_size": 33.3}, "HISS against HSE06": {"on_each_member's_sign": {"agree": 2, "disagree": 0}, "on_each_pair's_order": {"disagree": 0}, "mean_difference": 0.335, "mean_absolute_difference_as_percent_of_the_mean_size": 22.9, "mean_absolute_difference_in_changes_between_members_as_percent_of_their_mean_size": 33.3}}}, {"quantity": "the classical barrier to capturing a hole, in eV, where the level is in the gap and the curves give one under 2.5", "methods_and_checks": ["DFT, in supercells of 120 to 224 sites, with the screened hybrid HSE06, r²SCAN with 1/ε∞ of exact exchange (DD-r²SCAN), the middle-range hybrid HISS and plain r²SCAN. Each has its own band edges and its own curves, along the line between the two charges' minima. A small v is a vacancy. These missed their lab check: half of 16 in HSE06 were 0.12 to 2.3 eV where the measured activation energy is under 0.09, so a high one doesn't show that the real capture is slow."], "members": [{"member": "(+2/+1)", "note": "Its own record has further notes. In Y_Ge(+2), Y has left its site. In Y_Ge(+1), Y has left its site."}, {"member": "(+1/0)", "note": "Its own record has further notes. In Y_Ge(+1), Y has left its site. HSE06's, DD-r²SCAN's and HISS's rest on an extended curve.", "HSE06": 0.05, "HISS": 0.04}, {"member": "(0/-1)", "note": "Its own record has further notes. HSE06's is 0.1 to 0.4, by where the extension begins. DD-r²SCAN's, HISS's and r²SCAN's rest on an extended curve. In HSE06 the range of the hole's barrier includes an extension from a point at which two orbitals seem to mix, which tends to be too high."}]}]}